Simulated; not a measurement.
{"material": "amorphous SiO₂/largely crystalline HfO₂ with an oxide layer of 75% Sm and 25% Zr", "family": "dipole layers between amorphous silica and largely crystalline hafnia", "design": {"dopant": "Zr", "codopant": "Sm", "share": 75}, "added_cations_1e14_per_cm2": {"Sm": 5.44, "Zr": 1.81}, "method": "Learned potentials made this structure. NEP89 quenched the two films, and PET-MAD relaxed them, and then, with every mass set to 25 u, melted the middle of the stack at 5000 K, held it at 3200 K for 4.5 ps, cooled it to 1400 K in 9 ps and then to 100 K, and relaxed it. r²SCAN in our DFT code at 500 eV (PAW, Γ point, dipole correction) then relaxed it for up to 12 steps, towards 0.12 eV/Å. Atoms tagged 0 stayed where the potentials put them, and those tagged 2 moved as one body. The undoped stacks' and crystalline oxides' values were calculated beforehand in our DFT code, with the same PAW files. A threshold shift is the vacuum step of a blank, which is the same stack with a layer of HfO₂, less this stack's. The learned potential is poor for open 4f shells, so it melted Y in place of Sm, and only the DFT relaxation tells the two apart. There Sm is trivalent, with its 4f electrons held in the core, so their levels are left out of the gap.", "check_against_measurements": "This method missed its check: for six elements, differences between mean shifts were 0.32 V off, where 0.25 was allowed and predicting no change gives 0.44. That supports a large change's direction, and not its size. The other quantities are unchecked. No measured shift was compared for Sm. No measured shift was compared for Zr.", "limits": "There is no silicon channel, gate metal or fixed charge, and the layer was put at the interface by hand. The potentials have no explicit long-range electrostatics. PET-MAD's energies favour large dipoles more than r²SCAN's do, so it probably exaggerates differences between layers. The slab's free faces can set its gap. The melt's height is fixed by an assumed volume for each oxide, which the added thickness mostly repeats.", "note": "This is one small glass. Its step scatters from glass to glass by 0.6 to 1.2 V, depending on the layer, so only the mean of many is a prediction. A state's shares are as our DFT code divides it among the atoms, and another division would give other shares.", "caution": "Some of these results are doubtful; see the notes after them.", "zero_of_the_shifts": "The blank only adds HfO₂ to HfO₂, which should shift nothing, yet its vacuum step lies 0.26 ± 0.05 V from that of the stack with no layer, for an unknown cause. So the zero of these shifts is unsure by about that much, and those from the blank were mostly more negative than the measured ones.", "threshold_shift_of_all_cells_V": {"mean": -0.406, "standard_error": 0.067, "cells": 128, "mean_from_the_stack_with_no_layer": -0.142}, "r2SCAN": {"vacuum_step_hafnia_less_silica_eV": -2.154, "slab_gap_eV": 3.709, "highest_filled_state_shares": {"O": 0.95, "Si": 0.04, "Hf": 0.0, "Sm": 0.01, "Zr": 0.0}, "lowest_empty_state_shares": {"O": 0.39, "Si": 0.0, "Hf": 0.61, "Sm": 0.0, "Zr": 0.0}, "threshold_shift_V": 0.23, "largest_force_left_eV_per_angstrom": 0.054, "dopants": {"Sm": {"effective_coordination_number": 5.75, "oxygen_bond_angstrom": 2.317, "share_of_its_oxygens_on_Si": 0.32, "share_of_its_oxygens_on_Hf": 0.61}, "Zr": {"effective_coordination_number": 4.73, "oxygen_bond_angstrom": 2.05, "share_of_its_oxygens_on_Si": 0.5, "share_of_its_oxygens_on_Hf": 0.2}}, "Si_O_Si_bridges": 42, "oxygens_on_one_Si": 12, "O_O_bonds": 0}, "structure_from_the_learned_potentials": {"cell_angstrom": [10.5, 10.5, 29.0], "elements": "O O O O O Si O Si O O O O Si O Si O Si O Si O O O O Si O Si Si Si O Si O O O Si O Si Si O Si Si O O Si O O Si O Si O O O O O O O Si Si O O O O Si O O O O O O Si O O Si O O O O Hf O Hf Hf Hf Hf O O O O O O O Hf O O O O O O Hf O Hf Hf O O O O O O Hf O O O O Hf O Hf O O O Hf O Hf O O O O Hf O O O O O Hf Hf Hf O O Hf Hf O O Hf O Hf Hf Hf O Sm O Zr Sm O O Sm O O Sm O Sm O O O Zr O O Sm O", "tags": "111010001010100110011111111010010001111111010010001100111010000001000010112111222221212221211121221211112122112121212222221122122212111112112112111111111111111111111", "positions_angstrom": [[1.92, 1.909, 12.013], [2.613, 7.685, 9.737], [6.046, 5.048, 11.272], [7.817, 4.798, 7.894], [0.233, 3.948, 11.979], [1.522, 1.25, 6.144], [5.402, 3.393, 7.637], [4.64, 0.647, 6.275], [9.554, 7.74, 16.217], [2.52, 8.545, 5.323], [4.057, 4.574, 9.676], [1.077, 5.396, 6.624], [4.46, 0.398, 9.418], [9.558, 6.74, 7.855], [8.636, 4.002, 6.738], [9.736, 0.951, 9.443], [5.939, 6.737, 14.854], [3.071, 0.876, 6.029], [10.462, 2.067, 8.497], [5.217, 1.509, 16.166], [1.668, 7.576, 12.164], [7.714, 6.592, 9.917], [4.056, 1.708, 10.366], [0.364, 4.354, 10.413], [9.762, 1.481, 12.089], [2.329, 6.718, 10.945], [7.134, 6.267, 11.426], [1.106, 8.886, 6.041], [7.606, 2.982, 13.55], [4.436, 5.568, 5.642], [0.708, 10.421, 5.581], [0.736, 3.032, 9.58], [4.964, 9.688, 5.641], [10.241, 6.297, 6.436], [1.336, 2.779, 5.538], [0.489, 8.672, 12.607], [4.475, 4.813, 11.213], [8.232, 10.101, 11.165], [3.545, 2.036, 11.87], [9.617, 0.279, 10.941], [3.628, 6.123, 11.706], [9.512, 4.913, 9.81], [2.011, 4.146, 6.17], [0.367, 9.785, 11.43], [1.316, 8.785, 7.667], [4.153, 4.334, 8.122], [3.912, 5.954, 18.326], [5.995, 3.208, 6.113], [0.04, 7.7, 5.658], [4.352, 5.691, 7.263], [1.446, 5.529, 10.36], [0.802, 5.832, 14.727], [7.597, 3.036, 6.007], [9.241, 5.176, 5.769], [2.985, 10.208, 9.202], [0.507, 2.456, 12.532], [7.599, 4.546, 13.826], [9.753, 3.099, 7.479], [6.5, 7.584, 11.991], [5.626, 4.54, 5.248], [3.855, 8.33, 7.562], [4.02, 8.399, 5.932], [4.667, 7.1, 5.196], [5.421, 1.825, 5.509], [1.115, 1.322, 7.688], [5.419, 10.045, 10.338], [2.792, 3.655, 7.523], [5.012, 0.698, 7.859], [2.661, 8.774, 8.585], [3.067, 4.83, 5.128], [3.961, 3.595, 12.132], [8.626, 5.834, 8.824], [0.437, 8.315, 18.167], [0.528, 0.293, 18.034], [2.23, 2.092, 23.87], [8.961, 2.442, 16.111], [3.984, 9.655, 19.81], [4.656, 7.419, 14.186], [7.48, 8.49, 23.443], [2.228, 5.904, 22.348], [0.479, 8.491, 23.446], [0.48, 3.239, 23.446], [7.48, 7.017, 22.055], [5.562, 8.326, 19.59], [0.479, 9.741, 21.861], [2.489, 2.912, 15.973], [0.48, 1.768, 22.056], [5.73, 7.345, 23.87], [0.48, 4.491, 21.863], [5.918, 6.708, 18.362], [9.227, 9.784, 23.817], [0.455, 5.709, 18.065], [6.186, 5.185, 14.347], [7.354, 0.047, 14.22], [9.228, 2.092, 23.869], [9.328, 3.167, 19.942], [3.98, 8.49, 23.447], [7.478, 1.767, 22.055], [3.557, 1.494, 15.144], [5.729, 5.903, 22.348], [4.362, 2.943, 18.609], [4.01, 0.238, 18.198], [5.765, 5.352, 20.109], [7.527, 8.127, 18.056], [2.229, 7.343, 23.872], [2.445, 8.387, 19.602], [5.728, 0.654, 22.345], [9.229, 7.343, 23.871], [5.805, 0.408, 20.159], [2.122, 5.721, 20.174], [3.977, 4.489, 21.864], [2.103, 6.944, 18.27], [7.479, 9.74, 21.86], [3.8, 4.462, 19.758], [3.977, 9.74, 21.862], [0.274, 2.415, 14.122], [2.227, 9.785, 23.82], [2.228, 0.654, 22.346], [0.48, 7.018, 22.056], [9.229, 0.655, 22.344], [5.729, 2.094, 23.87], [5.728, 4.535, 23.822], [9.202, 0.346, 20.12], [9.309, 5.717, 20.166], [7.479, 3.239, 23.446], [3.979, 1.767, 22.057], [2.248, 7.785, 16.443], [3.979, 7.016, 22.059], [7.477, 4.49, 21.862], [2.226, 4.534, 23.823], [7.682, 4.314, 19.781], [9.23, 5.904, 22.347], [7.468, 9.538, 19.664], [2.186, 0.373, 20.222], [7.385, 0.18, 17.927], [0.798, 9.445, 16.296], [5.668, 1.483, 18.098], [9.229, 4.533, 23.819], [9.198, 8.369, 19.933], [0.463, 9.652, 19.739], [5.73, 9.785, 23.819], [0.484, 4.294, 19.664], [9.27, 7.023, 18.423], [3.979, 3.239, 23.447], [9.624, 7.876, 12.814], [0.344, 3.835, 15.827], [7.111, 2.797, 18.651], [8.735, 1.506, 14.407], [2.561, 7.17, 14.373], [8.776, 4.889, 14.932], [9.644, 10.369, 15.628], [2.29, 1.789, 18.192], [2.35, 0.163, 15.926], [1.101, 8.932, 14.124], [9.154, 1.742, 18.206], [7.372, 7.524, 14.692], [6.466, 9.653, 12.16], [8.125, 5.546, 12.58], [5.641, 6.794, 16.454], [2.174, 3.218, 19.886], [9.47, 6.728, 14.464], [7.663, 5.611, 18.224], [0.455, 3.092, 17.93], [7.794, 9.263, 16.005], [4.086, 1.205, 13.164]]}, "structure_after_r2SCAN": {"cell_angstrom": [10.5, 10.5, 29.0], "elements": "O O O O O Si O Si O O O O Si O Si O Si O Si O O O O Si O Si Si Si O Si O O O Si O Si Si O Si Si O O Si O O Si O Si O O O O O O O Si Si O O O O Si O O O O O O Si O O Si O O O O Hf O Hf Hf Hf Hf O O O O O O O Hf O O O O O O Hf O Hf Hf O O O O O O Hf O O O O Hf O Hf O O O Hf O Hf O O O O Hf O O O O O Hf Hf Hf O O Hf Hf O O Hf O Hf Hf Hf O Sm O Zr Sm O O Sm O O Sm O Sm O O O Zr O O Sm O", "tags": "111010001010100110011111111010010001111111010010001100111010000001000010112111222221212221211121221211112122112121212222221122122212111112112112111111111111111111111", "positions_angstrom": [[1.98, 1.886, 12.001], [2.783, 7.666, 9.707], [5.998, 5.096, 11.221], [7.817, 4.798, 7.894], [0.404, 4.042, 11.941], [1.522, 1.25, 6.144], [5.402, 3.393, 7.637], [4.64, 0.647, 6.275], [9.574, 7.973, 16.061], [2.52, 8.545, 5.323], [3.995, 4.609, 9.674], [1.077, 5.396, 6.624], [4.416, 0.416, 9.369], [9.558, 6.74, 7.855], [8.636, 4.002, 6.738], [9.606, 1.012, 9.372], [6.027, 7.143, 14.628], [3.071, 0.876, 6.029], [10.462, 2.067, 8.497], [5.268, 1.793, 16.003], [1.634, 7.725, 11.974], [7.681, 6.646, 9.829], [4.032, 1.78, 10.235], [0.371, 4.395, 10.358], [9.759, 1.656, 11.971], [2.301, 6.737, 10.866], [7.052, 6.36, 11.306], [1.106, 8.886, 6.041], [7.528, 3.256, 13.474], [4.436, 5.568, 5.642], [0.708, 10.421, 5.581], [0.733, 3.033, 9.585], [4.964, 9.688, 5.641], [10.241, 6.297, 6.436], [1.336, 2.779, 5.538], [0.46, 8.826, 12.402], [4.436, 4.829, 11.203], [8.137, 10.28, 11.262], [3.594, 2.026, 11.762], [9.508, 0.407, 10.887], [3.498, 6.076, 11.759], [9.463, 4.903, 9.846], [2.011, 4.146, 6.17], [0.317, 9.948, 11.256], [1.316, 8.785, 7.667], [4.153, 4.334, 8.122], [4.026, 6.262, 18.079], [5.995, 3.208, 6.113], [0.04, 7.7, 5.658], [4.352, 5.691, 7.263], [1.389, 5.624, 10.195], [0.819, 6.089, 14.505], [7.597, 3.036, 6.007], [9.241, 5.176, 5.769], [2.938, 10.225, 9.186], [0.574, 2.513, 12.444], [7.553, 4.822, 13.738], [9.753, 3.099, 7.479], [6.319, 7.633, 11.815], [5.626, 4.54, 5.248], [3.855, 8.33, 7.562], [4.02, 8.399, 5.932], [4.667, 7.1, 5.196], [5.421, 1.825, 5.509], [1.115, 1.322, 7.688], [5.339, 10.067, 10.312], [2.792, 3.655, 7.523], [5.012, 0.698, 7.859], [2.661, 8.774, 8.585], [3.067, 4.83, 5.128], [3.995, 3.574, 12.114], [8.626, 5.834, 8.824], [0.521, 8.595, 17.97], [0.639, 0.546, 17.83], [2.331, 2.418, 23.676], [8.955, 2.749, 15.897], [4.084, 9.949, 19.63], [4.797, 7.958, 13.999], [7.58, 8.816, 23.249], [2.329, 6.229, 22.154], [0.58, 8.817, 23.252], [0.581, 3.565, 23.251], [7.581, 7.343, 21.861], [5.627, 8.611, 19.419], [0.58, 10.067, 21.667], [2.623, 3.149, 15.688], [0.581, 2.094, 21.862], [5.831, 7.671, 23.675], [0.581, 4.817, 21.669], [6.016, 7.026, 18.173], [9.328, 10.11, 23.623], [0.563, 6.012, 17.875], [6.15, 5.542, 14.246], [7.29, 0.368, 14.171], [9.329, 2.418, 23.675], [9.426, 3.504, 19.768], [4.081, 8.816, 23.253], [7.579, 2.093, 21.861], [3.66, 1.685, 14.924], [5.83, 6.229, 22.153], [4.483, 3.257, 18.46], [4.152, 0.483, 17.997], [5.863, 5.686, 19.92], [7.634, 8.41, 18.007], [2.33, 7.669, 23.678], [2.524, 8.71, 19.388], [5.829, 0.98, 22.151], [9.33, 7.669, 23.677], [5.885, 0.72, 19.995], [2.234, 6.062, 19.971], [4.078, 4.815, 21.67], [2.192, 7.25, 18.064], [7.58, 10.066, 21.666], [3.906, 4.796, 19.562], [4.078, 10.066, 21.668], [0.312, 2.488, 14.02], [2.328, 10.111, 23.626], [2.329, 0.98, 22.152], [0.58, 7.344, 21.862], [9.33, 0.981, 22.15], [5.83, 2.42, 23.676], [5.829, 4.861, 23.628], [9.299, 0.644, 19.958], [9.4, 6.04, 19.976], [7.58, 3.565, 23.252], [4.08, 2.093, 21.863], [2.304, 8.05, 16.234], [4.08, 7.342, 21.865], [7.578, 4.816, 21.668], [2.327, 4.86, 23.628], [7.772, 4.629, 19.586], [9.33, 6.23, 22.153], [7.579, 9.844, 19.532], [2.296, 0.687, 20.034], [7.423, 0.461, 17.803], [0.834, 9.71, 16.093], [5.761, 1.78, 17.927], [9.33, 4.859, 23.625], [9.344, 8.681, 19.776], [0.584, 9.939, 19.543], [5.83, 10.111, 23.625], [0.586, 4.609, 19.476], [9.373, 7.318, 18.257], [4.08, 3.565, 23.253], [9.613, 8.007, 12.574], [0.413, 4.105, 15.597], [7.184, 3.109, 18.498], [8.698, 1.76, 14.237], [2.654, 7.4, 14.129], [8.734, 5.201, 14.821], [9.664, 10.641, 15.501], [2.418, 2.083, 17.967], [2.428, 0.388, 15.713], [1.048, 9.129, 13.919], [9.24, 2.023, 18.004], [7.462, 7.853, 14.336], [6.267, 9.744, 12.257], [8.094, 5.729, 12.451], [5.848, 7.355, 16.248], [2.283, 3.563, 19.712], [9.497, 6.984, 14.289], [7.746, 5.905, 18.015], [0.561, 3.416, 17.749], [7.748, 9.508, 15.895], [4.229, 1.142, 12.976]]}, "notes_on_the_results": {"known_limit": "Where our DFT code holds a lanthanide's 4f shell in the core, it uses pslibrary's PAW files with an added f projector. That projector was set by agreement with VASP, so a repeat in VASP isn't wholly independent. "}, "run_times": ["melt and quench of 2 cells with the learned potential PET-MAD, 64 runs (165 atoms): 2,221 to 6,675 s each on 4 vCPUs (AMD EPYC, Intel Xeon).", "r²SCAN relaxation in our DFT code, 128 runs (165 atoms): 161 to 1,222 s each on 16 vCPUs (AMD EPYC, Intel Xeon).", "HSE06 single point in our DFT code, 4 runs (165 atoms): 526 to 1,057 s each on 16 vCPUs (AMD EPYC, Intel Xeon)."]}